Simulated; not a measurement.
{"formula": "Mo2C", "space_group": "Pbcn", "property": "orbital make-up of the electronic states", "method": {"name": "r²SCAN, with Löwdin's projections of the states", "program": "our DFT code", "known_error": "In our tests on 61 crystals, our DFT code and VASP agreed within 0.05 eV on a centre and 1 point on a share nine times in ten, but another choice of orbitals often changes a share by 10 to 60% of itself, and typically moves a centre by 0.1 eV, or by 0.3 for an early metal's d and 0.7 for a metal's p."}, "notes": ["Our DFT code projects the states on free atoms' orbitals, made orthogonal by Löwdin's method, and our own script averages over energy, so counts and shares are approximate.", "A shell's centre is the mean energy of the middle 80% of its filled states, over all its element's atoms, and its marks are the means around their 10% and 90% points. Its count includes its share of the bonds, so a formally empty shell has one too.", "Energies are from the Fermi level, and states are counted down to −17 eV. A shell may have gaps between its marks, so its centre is a mean and needn't be a level. Weight in a distant band can pull a mark far out, and the centre too.", "Densities of states are of both spins, and are converged to about 5%, except beside narrow peaks and in dips. Those at the Fermi level are averaged over about 0.1 eV, so beside a steep edge they take in its tail.", "The rest of the states lies in shells that aren't named, such as most elements' outer s, or in no orbital, as between the atoms. Most metals' empty p shells aren't projected on, so their neighbours' counts and shares take in part of that weight."], "structure": {"cell": {"a": 4.722, "b": 6.056, "c": 5.209}, "sites": [["Mo", "8d", 0.2455, 0.1223, 0.0794], ["C", "4c", 0, 0.3776, 0.25]], "relaxed_in": "r²SCAN", "starting_structure": "a calculated one from the Materials Project"}, "values": {"filled_shells": {"Mo 4d": {"electrons_per_atom": 5.1, "centre_eV": -3.42, "lower_mark_eV": -7.6, "upper_mark_eV": -0.8}, "C 2p": {"electrons_per_atom": 3.2, "centre_eV": -5.48, "lower_mark_eV": -7.0, "upper_mark_eV": -3.1}}, "states_at_the_fermi_level_per_eV_per_atom": 0.51, "mean_states_per_eV_per_atom_in_ranges_from_the_fermi_level": {"−1.5 to 0 eV": 0.44, "−0.3 to 0 eV": 0.49, "0 to 0.3 eV": 0.57, "0 to 1.5 eV": 0.75}, "shares_at_the_fermi_level_percent": {"Mo 4d": 92, "C 2p": 5, "the rest": 3}, "states_at_the_fermi_level_per_eV_per_atom_of_its_element": {"Mo 4d": 0.71, "C 2p": 0.085}}, "ground_state": {"method": "r²SCAN", "program": "our DFT code", "energy_above_hull_meV_per_atom": 0, "magnetic_order": "none"}, "notes_on_the_results": {"notes": ["Within 1.5 eV of the Fermi level the density of states, per eV and atom and averaged over about 0.1 eV, is highest (0.88) at +0.75 eV. Within 1.5 eV of the Fermi level it is lowest (0.31) at −1.25 eV."]}, "run_times": {"this_property": ["Our DFT code, r²SCAN single point with density of states (12 atoms, 336 k-points, 2,002-point k-mesh for the density of states): 28 s on 16 vCPUs (Intel Xeon)."]}}